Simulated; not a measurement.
{"material": "amorphous Mg₀.₇Hf₀.₃O₁.₃ on monolayer WS₂", "family": "amorphous insulators on monolayer channels", "design": {"channel": "WS2", "host": "Mg", "guest": "Hf", "share": 0.3, "nitrogen": 0}, "what": "one periodic stack of amorphous Mg₀.₇Hf₀.₃O₁.₃ and monolayer WS₂, with two interfaces", "formula": "Hf17Mg39W12H8O77S24", "method": "A stack is periodic, with one perfect trigonal prismatic sheet of 12 formula units between the two faces of a film of the insulator. The film was melted and quenched alone by the learned potential PET-MAD, with every mass set to 25 u, and four hydrogens on each face, which extra anions balance (two H₂O in an oxide). Restraints kept it within 21 Å, the anions apart, and each hydrogen on an anion near its face. That potential, with D3's dispersion, laid the sheet on the film and set the stack's height. Then r²SCAN+rVV10 relaxed its atoms for up to about eight steps at Γ, and r²SCAN at one other k-point lined up the sheet and the film's middle by the potentials at their atoms. The insulator's edges are medians over 6 cells of the glass alone, which PET-MAD quenched and r²SCAN relaxed. They are from PBE0 with 1/ε∞ of exact exchange, in one snapshot of PET-MAD's zero-point and 300 K vibrations. The sheet is cut from the 2H crystal, as r²SCAN+rVV10 relaxes that. Its edges are the free sheet's in HSE06, each moved as spin–orbit coupling moves r²SCAN's. The code is our DFT code, but for the crystal, the spin–orbit shifts and the glass's ε∞, which are VASP's.", "check_against_measurements": {"summary": "This method failed its check, against 20 barriers for holes by photoemission on MoS₂ and WS₂ of one or more layers. A change of insulator was 1.31 eV off (root mean square), where 0.5 was allowed and predicting no change gives 1.28. The values were 1.0 eV off, and the worst, one each of TiO₂ and ZnO, 2.5 eV. Three changes of channel on silica were 0.95 eV off, against 0.57. Six conduction edges by internal photoemission were from 0.4 eV too low to 1.4 eV too high. These figures are from before hydrogen was tethered to the anions in the melt. The channel's gap, which the barrier for electrons subtracts, is unchecked, as are the density, the permittivity and the bonds.", "properties": {}}, "caveats": ["The barriers rest on the dipoles of the film's faces, which the potential and the assumed amount of hydrogen set, and the standard errors leave that out. The potential feels no long-range field, and nothing keeps a film unpolarised. So a stack's barriers are for the film's middle, between faces whose own can differ by 2 eV. An insulator that is grown on a sheet may meet it quite differently, and its screening of the sheet's gap isn't included.", "A stack has a gap if r²SCAN gives it over 0.3 eV at its one k-point. The others are averaged in, and the mean is unsound if they are the majority.", "By our own rule, a cell is partly crystallised if its cations' strongest Bragg peak is over half a perfect crystal's. Glassy ones have 0.15 to 0.4 of it, and some lie between.", "The hybrid's gaps of these glasses can miss those of real films by about 2 eV either way. Silica's is 9.9 eV against a measured 8.9 (Afanas'ev and Stesmans, 2000).", "The quick quench leaves defects in some films, such as molecules of water, or silicon with under four anions."], "this_stack": {"electron_barrier_ev": 3.02, "hole_barrier_ev": 0.886, "r2scan_gap_at_one_k_point_ev": 1.363}, "mean_of_all_stacks": {"electron_barrier_ev": 2.588, "hole_barrier_ev": 1.318, "percent_with_a_gap": 100.0}, "partly_crystallised": false, "strongest_bragg_peak_of_the_cations": 0.197, "closest_pair_across_without_hydrogen": {"atoms": "S–O", "angstrom": 3.02}, "hydrogens_on_no_anion": 0, "oxygens_with_two_or_more_hydrogens": 0, "quench_ps": 15.3, "structure_from_learned_potential": {"lattice_angstrom": [[10.97, 0.0, 0.0], [-5.485, 9.5, 0.0], [0.0, 0.0, 25.706]], "sites_fractional": [["W", 0.1826, 0.6543, 0.0591], ["S", 0.8513, 0.3206, 0.9976], ["S", 0.8487, 0.3204, 0.1195], ["W", 0.3484, 0.9864, 0.0584], ["S", 0.0167, 0.6545, 0.9979], ["S", 0.0155, 0.6539, 0.1196], ["W", 0.1842, 0.154, 0.0598], ["S", 0.8491, 0.8203, 0.9982], ["S", 0.8489, 0.8197, 0.12], ["W", 0.3494, 0.4876, 0.0595], ["S", 0.0167, 0.1529, 0.0002], ["S", 0.0159, 0.1542, 0.12], ["W", 0.5162, 0.8207, 0.0592], ["S", 0.1831, 0.4873, 0.9986], ["S", 0.1826, 0.4882, 0.1202], ["W", 0.5163, 0.3218, 0.0585], ["S", 0.1825, 0.9881, 0.998], ["S", 0.1832, 0.9868, 0.1198], ["W", 0.6827, 0.6538, 0.0589], ["S", 0.3488, 0.3212, 0.9985], ["S", 0.3509, 0.3214, 0.1202], ["W", 0.8484, 0.9857, 0.0596], ["S", 0.5156, 0.654, 0.9985], ["S", 0.5169, 0.6548, 0.1199], ["W", 0.6847, 0.1534, 0.0583], ["S", 0.3496, 0.8204, 0.9981], ["S", 0.3501, 0.8221, 0.1198], ["W", 0.85, 0.4874, 0.0585], ["S", 0.5159, 0.154, 0.9982], ["S", 0.5182, 0.1546, 0.1176], ["W", 0.0158, 0.8204, 0.0588], ["S", 0.6832, 0.4876, 0.9978], ["S", 0.6834, 0.4874, 0.1192], ["W", 0.0167, 0.3216, 0.0595], ["S", 0.6832, 0.9855, 0.9983], ["S", 0.6827, 0.9875, 0.1196], ["O", 0.3304, 0.2407, 0.7436], ["O", 0.3477, 0.4672, 0.4316], ["O", 0.1108, 0.024, 0.8031], ["Mg", 0.5826, 0.0015, 0.5322], ["Mg", 0.1193, 0.1807, 0.8439], ["Mg", 0.026, 0.8072, 0.515], ["O", 0.6959, 0.4197, 0.7066], ["O", 0.3536, 0.0584, 0.399], ["Mg", 0.4567, 0.9433, 0.3914], ["O", 0.0154, 0.8864, 0.3711], ["O", 0.4956, 0.7913, 0.4106], ["O", 0.7438, 0.421, 0.598], ["Hf", 0.3409, 0.5963, 0.3796], ["Mg", 0.019, 0.5554, 0.4451], ["Mg", 0.4561, 0.7607, 0.592], ["O", 0.5523, 0.2635, 0.8238], ["O", 0.6329, 0.9042, 0.6874], ["Mg", 0.2272, 0.168, 0.588], ["Hf", 0.1118, 0.1078, 0.7287], ["Mg", 0.4211, 0.5219, 0.6338], ["Mg", 0.8268, 0.0981, 0.261], ["Mg", 0.9865, 0.5403, 0.7837], ["Mg", 0.0046, 0.0562, 0.4178], ["O", 0.829, 0.7513, 0.6727], ["O", 0.6643, 0.1286, 0.8941], ["O", 0.9384, 0.4391, 0.513], ["Mg", 0.9268, 0.2525, 0.7631], ["Hf", 0.1173, 0.5524, 0.5673], ["O", 0.1278, 0.2841, 0.778], ["O", 0.1937, 0.4462, 0.3312], ["O", 0.9214, 0.0981, 0.7126], ["O", 0.8672, 0.3606, 0.8152], ["Mg", 0.005, 0.9992, 0.3088], ["Mg", 0.6488, 0.8543, 0.4641], ["Hf", 0.964, 0.1804, 0.6329], ["Hf", 0.5888, 0.0676, 0.8195], ["O", 0.207, 0.6408, 0.4171], ["O", 0.4079, 0.1145, 0.2277], ["O", 0.8893, 0.3758, 0.4065], ["O", 0.339, 0.8797, 0.3212], ["Mg", 0.3111, 0.9435, 0.5528], ["O", 0.2104, 0.0665, 0.2991], ["Mg", 0.0498, 0.8274, 0.7753], ["O", 0.5805, 0.6858, 0.6066], ["O", 0.6163, 0.0044, 0.3383], ["O", 0.3117, 0.2325, 0.8715], ["Hf", 0.3296, 0.4406, 0.7579], ["O", 0.8711, 0.7113, 0.5628], ["Mg", 0.5851, 0.7043, 0.8325], ["O", 0.6415, 0.1482, 0.4258], ["O", 0.4089, 0.9513, 0.4843], ["O", 0.4352, 0.5051, 0.8197], ["O", 0.7057, 0.6664, 0.3621], ["O", 0.4942, 0.5071, 0.7061], ["O", 0.9858, 0.938, 0.4776], ["O", 0.1667, 0.7409, 0.5329], ["O", 0.7686, 0.0539, 0.5012], ["Hf", 0.663, 0.846, 0.3446], ["O", 0.2842, 0.5994, 0.6218], ["Mg", 0.6737, 0.6653, 0.5465], ["Hf", 0.4752, 0.1581, 0.4626], ["Hf", 0.7242, 0.6268, 0.7276], ["O", 0.0438, 0.1658, 0.2499], ["Mg", 0.716, 0.2258, 0.3563], ["O", 0.98, 0.4287, 0.7207], ["O", 0.7733, 0.1962, 0.649], ["O", 0.29, 0.5962, 0.7392], ["O", 0.5193, 0.3309, 0.4218], ["O", 0.8727, 0.2424, 0.3151], ["O", 0.0253, 0.6148, 0.6392], ["Hf", 0.0185, 0.3145, 0.3671], ["O", 0.4761, 0.951, 0.5986], ["Mg", 0.5348, 0.4959, 0.4543], ["Hf", 0.5011, 0.0228, 0.2778], ["Mg", 0.7383, 0.9462, 0.7538], ["Mg", 0.5724, 0.5533, 0.3064], ["O", 0.7103, 0.7628, 0.7738], ["O", 0.4148, 0.3582, 0.3044], ["Hf", 0.5436, 0.2997, 0.5749], ["Hf", 0.8538, 0.4123, 0.657], ["Mg", 0.7054, 0.3404, 0.774], ["O", 0.415, 0.3491, 0.6137], ["O", 0.9178, 0.6514, 0.4604], ["Mg", 0.7327, 0.8414, 0.6418], ["O", 0.4704, 0.1589, 0.6487], ["O", 0.5159, 0.7986, 0.5211], ["Mg", 0.9867, 0.778, 0.6274], ["Hf", 0.847, 0.7593, 0.4185], ["Mg", 0.1849, 0.3543, 0.4894], ["O", 0.7925, 0.0874, 0.8115], ["Mg", 0.2046, 0.9272, 0.3517], ["O", 0.0743, 0.1678, 0.3553], ["Mg", 0.4262, 0.2362, 0.3574], ["O", 0.0344, 0.252, 0.8903], ["O", 0.1501, 0.2017, 0.6571], ["O", 0.8752, 0.6329, 0.7718], ["O", 0.0118, 0.3818, 0.6174], ["O", 0.6808, 0.6942, 0.4706], ["Hf", 0.3431, 0.798, 0.7683], ["O", 0.642, 0.0359, 0.2308], ["O", 0.6398, 0.2142, 0.5214], ["O", 0.1694, 0.9538, 0.5983], ["O", 0.6352, 0.599, 0.8838], ["O", 0.3701, 0.1567, 0.5314], ["O", 0.1119, 0.9329, 0.7072], ["Mg", 0.3358, 0.7353, 0.4823], ["Mg", 0.2762, 0.981, 0.6634], ["O", 0.8601, 0.9978, 0.5985], ["O", 0.487, 0.6698, 0.3196], ["Mg", 0.2137, 0.2808, 0.2984], ["O", 0.5659, 0.2145, 0.3114], ["Mg", 0.3429, 0.1326, 0.8077], ["Hf", 0.8165, 0.2442, 0.4735], ["O", 0.5257, 0.8504, 0.8099], ["O", 0.6479, 0.506, 0.2458], ["O", 0.8087, 0.9235, 0.291], ["Hf", 0.5739, 0.0435, 0.6708], ["O", 0.6316, 0.139, 0.7453], ["O", 0.7962, 0.9244, 0.4065], ["O", 0.2367, 0.5361, 0.5167], ["O", 0.3793, 0.9768, 0.8093], ["O", 0.5999, 0.4596, 0.5242], ["Mg", 0.9336, 0.0411, 0.5271], ["Mg", 0.5217, 0.3095, 0.2547], ["O", 0.1484, 0.7218, 0.7896], ["O", 0.3676, 0.8937, 0.7016], ["Mg", 0.8597, 0.2343, 0.8696], ["Mg", 0.1553, 0.5639, 0.6808], ["Mg", 0.4799, 0.3184, 0.6876], ["O", 0.0979, 0.2159, 0.5519], ["Mg", 0.512, 0.4024, 0.8607], ["Mg", 0.8139, 0.5266, 0.5289], ["O", 0.0072, 0.2398, 0.4464], ["H", 0.7288, 0.5615, 0.2244], ["H", 0.2581, 0.0676, 0.2671], ["H", 0.398, 0.0915, 0.1912], ["H", 0.0634, 0.1552, 0.2141], ["H", 0.0687, 0.2759, 0.9253], ["H", 0.6184, 0.1554, 0.9199], ["H", 0.71, 0.6344, 0.9087], ["H", 0.3021, 0.1877, 0.9048]]}, "structure_after_r2scan": {"lattice_angstrom": [[10.97, 0.0, 0.0], [-5.485, 9.5, 0.0], [0.0, 0.0, 25.706]], "sites_fractional": [["W", 0.2008, 0.5969, 0.0631], ["S", 0.8675, 0.2633, 0.0019], ["S", 0.8673, 0.2622, 0.1241], ["W", 0.3675, 0.9299, 0.0631], ["S", 0.0341, 0.5963, 0.0019], ["S", 0.0338, 0.5964, 0.1241], ["W", 0.2009, 0.0962, 0.0627], ["S", 0.8669, 0.7622, 0.0015], ["S", 0.8666, 0.7626, 0.1238], ["W", 0.3678, 0.4313, 0.0628], ["S", 0.0343, 0.0959, 0.0018], ["S", 0.0337, 0.0955, 0.1232], ["W", 0.5346, 0.7637, 0.0631], ["S", 0.2011, 0.4309, 0.002], ["S", 0.2006, 0.4298, 0.1241], ["W", 0.5345, 0.2626, 0.0628], ["S", 0.2008, 0.9295, 0.0018], ["S", 0.2001, 0.9295, 0.124], ["W", 0.7, 0.5961, 0.0628], ["S", 0.3681, 0.2636, 0.0019], ["S", 0.3678, 0.2649, 0.1234], ["W", 0.8664, 0.9289, 0.0625], ["S", 0.5339, 0.5973, 0.0019], ["S", 0.5342, 0.5971, 0.1242], ["W", 0.7009, 0.0959, 0.0626], ["S", 0.3676, 0.7635, 0.002], ["S", 0.3679, 0.7635, 0.1243], ["W", 0.8675, 0.4295, 0.063], ["S", 0.533, 0.0953, 0.0021], ["S", 0.5362, 0.0963, 0.1236], ["W", 0.0337, 0.7627, 0.0628], ["S", 0.7008, 0.4294, 0.0016], ["S", 0.7007, 0.4292, 0.1239], ["W", 0.0342, 0.2631, 0.0628], ["S", 0.7003, 0.9295, 0.0012], ["S", 0.7013, 0.9303, 0.1241], ["O", 0.3274, 0.2585, 0.7441], ["O", 0.3414, 0.4827, 0.4294], ["O", 0.1078, 0.0388, 0.8032], ["Mg", 0.5765, 0.0153, 0.5312], ["Mg", 0.1138, 0.1928, 0.8439], ["Mg", 0.0191, 0.82, 0.5135], ["O", 0.6911, 0.4333, 0.706], ["O", 0.3471, 0.0707, 0.3976], ["Mg", 0.4557, 0.9613, 0.3898], ["O", 0.0098, 0.8994, 0.3699], ["O", 0.4909, 0.8065, 0.4081], ["O", 0.7391, 0.434, 0.5967], ["Hf", 0.3344, 0.6121, 0.3778], ["Mg", 0.0111, 0.5683, 0.4433], ["Mg", 0.4495, 0.7732, 0.5904], ["O", 0.5507, 0.2819, 0.8247], ["O", 0.6277, 0.9182, 0.688], ["Mg", 0.2227, 0.1836, 0.5875], ["Hf", 0.1091, 0.1249, 0.7283], ["Mg", 0.4159, 0.5366, 0.634], ["Mg", 0.8213, 0.1111, 0.2602], ["Mg", 0.9849, 0.5556, 0.7829], ["Mg", 0.9977, 0.0713, 0.4172], ["O", 0.8246, 0.7651, 0.6724], ["O", 0.6657, 0.1574, 0.8942], ["O", 0.9324, 0.4527, 0.5115], ["Mg", 0.9237, 0.2676, 0.7621], ["Hf", 0.1103, 0.5658, 0.5662], ["O", 0.1236, 0.3, 0.779], ["O", 0.1868, 0.4609, 0.3296], ["O", 0.9181, 0.113, 0.7127], ["O", 0.867, 0.376, 0.8155], ["Mg", 0.9982, 0.0111, 0.3085], ["Mg", 0.6424, 0.8686, 0.4624], ["Hf", 0.9597, 0.1952, 0.6321], ["Hf", 0.5877, 0.0812, 0.8192], ["O", 0.1999, 0.6547, 0.4156], ["O", 0.406, 0.1285, 0.2255], ["O", 0.8819, 0.3883, 0.4051], ["O", 0.3353, 0.8946, 0.3184], ["Mg", 0.3045, 0.9577, 0.5521], ["O", 0.2037, 0.0789, 0.2978], ["Mg", 0.0441, 0.842, 0.7745], ["O", 0.5744, 0.6998, 0.6058], ["O", 0.6143, 0.0192, 0.3354], ["O", 0.3084, 0.2517, 0.8714], ["Hf", 0.3249, 0.457, 0.7578], ["O", 0.8642, 0.7249, 0.5616], ["Mg", 0.5822, 0.7208, 0.831], ["O", 0.6339, 0.159, 0.4241], ["O", 0.4025, 0.9654, 0.4835], ["O", 0.4271, 0.5233, 0.8204], ["O", 0.7005, 0.6807, 0.3599], ["O", 0.4912, 0.5235, 0.7068], ["O", 0.9788, 0.9522, 0.4767], ["O", 0.1606, 0.7552, 0.5324], ["O", 0.7632, 0.068, 0.5001], ["Hf", 0.6576, 0.8575, 0.3429], ["O", 0.2779, 0.6128, 0.6211], ["Mg", 0.6668, 0.6796, 0.5451], ["Hf", 0.4684, 0.1714, 0.4616], ["Hf", 0.72, 0.6403, 0.727], ["O", 0.0381, 0.182, 0.2478], ["Mg", 0.7119, 0.2418, 0.3551], ["O", 0.9763, 0.4438, 0.7198], ["O", 0.7693, 0.2098, 0.6496], ["O", 0.2854, 0.612, 0.7393], ["O", 0.5127, 0.3438, 0.4203], ["O", 0.8683, 0.2575, 0.3133], ["O", 0.0202, 0.6292, 0.6383], ["Hf", 0.0126, 0.3288, 0.3659], ["O", 0.4725, 0.9655, 0.5983], ["Mg", 0.5276, 0.5089, 0.453], ["Hf", 0.4993, 0.0358, 0.2763], ["Mg", 0.7381, 0.9613, 0.7532], ["Mg", 0.5645, 0.5656, 0.3053], ["O", 0.7095, 0.778, 0.7734], ["O", 0.4074, 0.3701, 0.3024], ["Hf", 0.5384, 0.3148, 0.5741], ["Hf", 0.8487, 0.426, 0.6558], ["Mg", 0.7034, 0.3569, 0.7741], ["O", 0.4112, 0.3641, 0.6138], ["O", 0.9109, 0.6649, 0.459], ["Mg", 0.7263, 0.8545, 0.6416], ["O", 0.4664, 0.1734, 0.6492], ["O", 0.5094, 0.8127, 0.5195], ["Mg", 0.981, 0.7919, 0.6258], ["Hf", 0.8408, 0.7734, 0.417], ["Mg", 0.1771, 0.3681, 0.4887], ["O", 0.7917, 0.0998, 0.8124], ["Mg", 0.1989, 0.9386, 0.3504], ["O", 0.0676, 0.1816, 0.354], ["Mg", 0.4196, 0.248, 0.356], ["O", 0.0236, 0.2489, 0.8953], ["O", 0.1474, 0.2197, 0.6573], ["O", 0.8696, 0.6441, 0.7717], ["O", 0.0033, 0.3939, 0.6151], ["O", 0.6744, 0.7083, 0.4687], ["Hf", 0.3398, 0.8144, 0.7683], ["O", 0.6381, 0.0481, 0.2267], ["O", 0.6345, 0.2293, 0.5198], ["O", 0.1648, 0.9696, 0.5982], ["O", 0.6364, 0.614, 0.8819], ["O", 0.3645, 0.1713, 0.5308], ["O", 0.1083, 0.95, 0.7071], ["Mg", 0.3283, 0.7493, 0.4812], ["Mg", 0.2715, 0.9962, 0.6631], ["O", 0.8548, 0.0117, 0.5988], ["O", 0.48, 0.6828, 0.3173], ["Mg", 0.2061, 0.2949, 0.2973], ["O", 0.5605, 0.2272, 0.3096], ["Mg", 0.3401, 0.148, 0.807], ["Hf", 0.8095, 0.2576, 0.4723], ["O", 0.5226, 0.8653, 0.8103], ["O", 0.6408, 0.5192, 0.2433], ["O", 0.803, 0.9361, 0.2889], ["Hf", 0.5697, 0.0577, 0.6703], ["O", 0.6297, 0.1539, 0.7462], ["O", 0.7903, 0.9386, 0.4046], ["O", 0.2306, 0.5503, 0.5159], ["O", 0.3785, 0.9934, 0.8097], ["O", 0.5929, 0.4737, 0.5234], ["Mg", 0.9264, 0.0537, 0.527], ["Mg", 0.5151, 0.3219, 0.2537], ["O", 0.1454, 0.7387, 0.7891], ["O", 0.3632, 0.9097, 0.7019], ["Mg", 0.8607, 0.2476, 0.8682], ["Mg", 0.1519, 0.583, 0.6803], ["Mg", 0.4762, 0.3339, 0.6874], ["O", 0.0904, 0.2296, 0.5519], ["Mg", 0.5068, 0.4197, 0.8578], ["Mg", 0.8072, 0.5401, 0.5277], ["O", 0.001, 0.2544, 0.4453], ["H", 0.7334, 0.5746, 0.2294], ["H", 0.2525, 0.0802, 0.2662], ["H", 0.3774, 0.0933, 0.1909], ["H", 0.0601, 0.1614, 0.2139], ["H", 0.0849, 0.3131, 0.9213], ["H", 0.6307, 0.2166, 0.9069], ["H", 0.7281, 0.6499, 0.8969], ["H", 0.3024, 0.2046, 0.9038]]}, "definitions": "The barrier for holes is the channel's valence edge less the insulator's, and that for electrons is the insulator's conduction edge less the channel's. By our own rule, the glass's valence edge passes over one filled level for every 20 anions, which in oxides usually puts it 0.2 to 0.7 eV under the highest, and with nitrogen can put it further. Its conduction edge passes over up to as many empty levels that are spread over fewer than ten atoms.", "run_times": ["r²SCAN and HSE06 on the channel in our DFT code, 2 runs (3 to 12 atoms): 22 to 28 s each on 16 vCPUs (AMD EPYC, Intel Xeon).", "melt, quench and vibrations of the glass with PET-MAD, 6 runs (115 atoms): 2,476 to 5,601 s each on 4 vCPUs (AMD EPYC).", "r²SCAN relaxation of the glass in our DFT code, 6 runs (115 atoms): 113 to 581 s each on 16 vCPUs (AMD EPYC, Intel Xeon).", "levels of the glass in our DFT code, once with HSE06 and twice with dielectric-dependent PBE0, 6 runs (115 atoms): 352 to 670 s each on 16 vCPUs (AMD EPYC, Intel Xeon).", "melt and quench of the film with PET-MAD, 16 runs (141 atoms): 2,370 to 2,700 s each on 4 vCPUs (AMD EPYC).", "relaxation of the sheet on the film with PET-MAD and D3, 16 runs (177 atoms): 477 to 722 s each on 4 vCPUs (AMD EPYC, Intel Xeon).", "r²SCAN+rVV10 relaxation of the stack in our DFT code, 16 runs (177 atoms): 84 to 195 s each on 16 vCPUs (AMD EPYC, Intel Xeon)."]}